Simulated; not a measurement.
{"formula": "La5NiAg2", "space_group": "Pbam", "property": "electric field gradients and quadrupole couplings", "method": {"name": "r²SCAN", "program": "our DFT code", "known_error": "In our tests on 74 crystals, none a known magnet or with a U, 83 quadrupole couplings lay typically 10% from the measured ones, but small ones can be far off, and in four salts with nearly degenerate d orbitals Fe's Mössbauer splittings were mostly 1.6 to 3 times too large."}, "notes": ["The gradients are for atoms at rest. Vzz is the tensor's principal value of largest size. A coupling is the size of eQVzz/h, for the isotope's tabulated quadrupole moment Q (Stone, IAEA, INDC(NDS)-0833, 2021). A site's number counts its element's sites in the structure's order.", "The gradient at Ni is less sure than the known error says. In our repeats of gradients over 0.3 × 10²¹ V/m² that passed our other checks, our DFT code's and VASP's sizes differed by over a quarter at 17 of 48 sites of Ni and 12 of 44 of Ir, against 4% of all others.", "The gradients are those of the magnetic state, whose order, uneven filling of the orbitals or slight distortion can give a site a gradient or an asymmetry that the structure's symmetry forbids. Where it makes a site's atoms differ, the largest is given. An NQR line leaves out the hyperfine field of that order, which would split it."], "caution": "Some of these results are doubtful; see the notes after them.", "structure": {"cell": {"a": 9.356, "b": 12.773, "c": 4.06}, "sites": [["La", "2a", 0, 0, 0], ["La", "4g", 0.1518, 0.2918, 0], ["La", "4h", 0.1709, 0.567, 0.5], ["Ni", "2c", 0, 0.5, 0], ["Ag", "4h", 0.0722, 0.8228, 0.5]], "relaxed_in": "r²SCAN", "starting_structure": "a calculated one from the Alexandria database"}, "values": {"sites": {"La1": {"Vzz_1e21_V_per_m2": 11.7, "asymmetry": 0.21, "Vzz_axis": "at 89° to its shortest bond (to Ag)", "isotope": "139La", "quadrupole_coupling_size_MHz": 58.5, "highest_NQR_line_MHz": 12.5}, "La2": {"Vzz_1e21_V_per_m2": -5.13, "asymmetry": 0.48, "Vzz_axis": "at 78° to its shortest bond (to Ni)", "isotope": "139La", "quadrupole_coupling_size_MHz": 25.6, "highest_NQR_line_MHz": 5.35}, "La3": {"Vzz_1e21_V_per_m2": -5.8, "asymmetry": 0.79, "Vzz_axis": "at 89° to its shortest bond (to Ni)", "isotope": "139La", "quadrupole_coupling_size_MHz": 28.9, "highest_NQR_line_MHz": 5.77}, "Ni": {"Vzz_1e21_V_per_m2": -8.85, "asymmetry": 0.34, "isotope": "61Ni", "quadrupole_coupling_size_MHz": 34.7, "highest_NQR_line_MHz": 17.7}, "Ag": {"Vzz_1e21_V_per_m2": -9.63, "asymmetry": 0.87}}}, "ground_state": {"method": "r²SCAN", "program": "our DFT code", "energy_above_hull_meV_per_atom": 33, "magnetic_order": "ferromagnetic", "kind_of_order_is_decided_in_this_method": false}, "notes_on_the_results": {"notes": ["At Ni and Ag, a coarser mesh of k-points may change the gradient by up to a quarter, or by 0.04 × 10²¹ V/m² where it is small.", "Where the asymmetry is near 1, Vzz's sign and axis say little.", "The remaining notes are on the crystal's structure and ground state.", "The magnetic order is undecided, since the lowest states are too close to rank with confidence. DFT often gives a metal weak moments that the real one lacks, so this one's may not be real."]}, "run_times": {"this_property": ["Our DFT code, r²SCAN single point with electric field gradients, 2 runs (16 atoms, spin-polarised): 3.0 min (192 k-points) and 6.7 min (384 k-points) on 16 vCPUs (Intel Xeon)."]}}